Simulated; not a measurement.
{"formula": "Y2PdCu2", "space_group": "C2/m", "property": "optical response and colour of a metal", "method": {"name": "r²SCAN", "program": "dft", "known_error": "In our tests on 21 metals, its reflectance near 633 nm missed the measured one by 4 percentage points in the median, but by 19 to 28 in copper, TiN and AuAl₂, and in an earlier test by 38 in VN."}, "notes": ["The spectrum is that of independent particles, without local fields or spin–orbit coupling. The free electrons' damping isn't calculated, but taken as 0.1 eV. The transitions between bands are smeared by 0.1 eV, and their lifetimes, which would smooth peaks and dips, are left out.", "A reflectance is a flat surface's at normal incidence, and the colour is that of its mirror reflection in daylight. They and ε are means over polarisations. The film is free-standing and has that mean ε, and the sunlight is AM1.5G. The sphere is far smaller than the wavelength, and a value for a range is a mean over photon energy.", "r²SCAN puts the filled d bands of Cu too high, so any transitions from them begin too low, in a true metal by some tenths of an eV.", "The lowest plasmon is taken as the first energy at which ε₁ rises through zero with an ε₂ under 2, or under 5 if that zero is sharp. The strongest peak of energy loss can lie far higher. Over 8 eV ε₁ often grazes zero, so the plasmon can be many eV wide, and another zero could have counted. Its energy hasn't been tested against measurement."], "values": {"unscreened_plasma_energy_of_free_electrons_eV": 3.65, "least_unscreened_plasma_energy_over_polarisations_eV": 3.18, "polarisation_of_plasmon_and_onset": "in the direction in which the crystal conducts best", "lowest_plasmon_eV": 12.36, "interband_onset_eV": null, "reflectance_percent": {"450 nm": 47, "550 nm": 52, "633 nm": 60, "650 nm": 61}, "permittivity_at_633_nm": {"ε1": -7.0, "ε2": 13}, "interband_ε2": {"0.5 eV": 72, "0.75 eV": 50, "1 eV": 40, "1.25 eV": 28, "1.5 eV": 22, "2 eV": 13, "3 eV": 9.9, "5 eV": 5.3}, "plasmonic_quality_−ε1/ε2_at_633_nm": 0.53, "colour_CIELAB": {"L*": 78, "a*": 4, "b*": 6, "C*": 7}, "sunlight_absorbed_by_an_opaque_piece_percent": 38, "daylight_through_a_10_nm_film_percent": 35, "width_of_hyperbolic_range_eV": 0.0, "absorption_of_a_small_sphere_in_water_um2_per_um3": {"400 to 700 nm": 23, "700 to 1350 nm": 5.4}, "mean_interband_ε2_from_800_to_2500_nm": 40}, "structure": {"cell": {"a": 10.189, "b": 4.038, "c": 10.7, "beta": 114.55}, "sites": [["Y", "4i", 0.0161, 0, 0.341], ["Y", "4i", 0.1922, 0, 0.116], ["Pd", "4i", 0.2847, 0, 0.6698], ["Cu", "4i", 0.3663, 0, 0.4451], ["Cu", "4i", 0.4767, 0, 0.1071]], "relaxed_in": "r²SCAN", "starting_structure": "a calculated one from the Alexandria database"}, "ground_state": {"method": "r²SCAN", "program": "dft", "energy_above_hull_meV_per_atom": 55, "magnetic_order": "none"}, "notes_on_the_results": {"notes": ["The free electrons' plasma energy is 3.65 eV (4.2 along b, 3.5 at 5° from c and 3.2 nearly perpendicular to the bc plane). The plasmon is given for light polarised in the direction in which the crystal conducts best. With the transitions between bands, the lowest plasmon lies at 12.36 eV, where that polarisation's ε₁ rises through zero and ε₂, with the free electrons' part, is 0.91.", "For light polarised in the direction in which the crystal conducts best, the ε₂ of the transitions between bands is already over 1 at 0.3 eV, the lowest energy that is looked at, so no onset is given. A clear window, in which it stays under 1 just above the plasmon, is looked for only where the plasmon lies under 5 eV.", "At 633 nm, by axis, ε is −10 + 13i perpendicular to the bc plane, −6.3 + 15i along b and −4.5 + 12i along c. Depending on the polarisation, the reflectance runs from 55 to 66%, a contrast of 11 points.", "The absorption of a small sphere of it in water has no strong, clear peak between 0.5 and 5 eV, but rises to 96 μm² per μm³ by 5 eV. The sphere's plasmon needs ε₁ near −3.5 and a small ε₂.", "From 5.85 eV to 6.42 eV, ε₁ is negative for one polarisation and positive for another, and that is the widest of several such stretches. But to count as hyperbolic it has to be larger in size than ε₂ in both, and no such range is 0.05 eV wide. Within that stretch it comes nearest at 6.04 eV, where ε is −1.7 + 3.4i along b and 0.59 + 4.0i nearly perpendicular to the ab plane."]}, "run_times": {"this_property": ["r²SCAN single point with independent-particle optics (10 atoms, 405 k-points, 168 bands, k·p interpolation between the k-points): 54 s on 16 vCPUs (AMD EPYC)."]}}